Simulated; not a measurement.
{"material": "amorphous SiO₂/largely crystalline HfO₂ with an oxide layer of 50% Sc and 50% V", "family": "dipole layers between amorphous silica and largely crystalline hafnia", "design": {"dopant": "Sc", "codopant": "V", "share": 50}, "added_cations_1e14_per_cm2": {"Sc": 3.63, "V": 3.63}, "method": "Learned potentials made this structure. NEP89 quenched the two films, and PET-MAD relaxed them, and then, with every mass set to 25 u, melted the middle of the stack at 5000 K, held it at 3200 K for 4.5 ps, cooled it to 1400 K in 9 ps and then to 100 K, and relaxed it. r²SCAN at 500 eV (PAW, Γ point, dipole correction) then relaxed it for up to 12 steps, towards 0.12 eV/Å. Atoms tagged 0 stayed where the potentials put them, and those tagged 2 moved as one body. The undoped stacks' and crystalline oxides' values were calculated beforehand in the DFT code, with the same PAW files. A threshold shift is the vacuum step of a blank, which is the same stack with a layer of HfO₂, less this stack's.", "check_against_measurements": "This method missed its check: for six elements, differences between mean shifts were 0.32 V off, where 0.25 was allowed and predicting no change gives 0.44. That supports a large change's direction, and not its size. The other quantities are unchecked. Measured with Sc alone, in other stacks: −0.05 V for a whole film of its oxide, with fixed charge taken out (Adachi et al., ECS Transactions 11(4), 157, 2007). No measured shift was compared for V.", "limits": "There is no silicon channel, gate metal or fixed charge, and the layer was put at the interface by hand. The potentials have no explicit long-range electrostatics. PET-MAD's energies favour large dipoles more than r²SCAN's do, so it probably exaggerates differences between layers. The slab's free faces can set its gap. The melt's height is fixed by an assumed volume for each oxide, which the added thickness mostly repeats.", "note": "This is one small glass. Its step scatters from glass to glass by 0.6 to 1.2 V, depending on the layer, so only the mean of many is a prediction. A state's shares are as the DFT code divides it among the atoms, and another division would give other shares.", "zero_of_the_shifts": "The blank only adds HfO₂ to HfO₂, which should shift nothing, yet its vacuum step lies 0.26 ± 0.05 V from that of the stack with no layer, for an unknown cause. So the zero of these shifts is unsure by about that much, and those from the blank were mostly more negative than the measured ones. This layer's mean shift is negative from the blank and positive from the stack with no layer, so the calculation doesn't show which way it moves a threshold.", "threshold_shift_of_all_cells_V": {"mean": -0.174, "standard_error": 0.071, "cells": 126, "mean_from_the_stack_with_no_layer": 0.092}, "r2SCAN": {"vacuum_step_hafnia_less_silica_eV": -2.37, "slab_gap_eV": 1.85, "highest_filled_state_shares": {"Si": 0.02, "O": 0.95, "Hf": 0.0, "V": 0.0, "Sc": 0.03}, "lowest_empty_state_shares": {"Si": 0.0, "O": 0.28, "Hf": 0.04, "V": 0.68, "Sc": 0.0}, "threshold_shift_V": 0.538, "largest_force_left_eV_per_angstrom": 0.058, "dopants": {"Sc": {"effective_coordination_number": 4.73, "oxygen_bond_angstrom": 2.075, "share_of_its_oxygens_on_Si": 0.37, "share_of_its_oxygens_on_Hf": 0.63}, "V": {"effective_coordination_number": 3.85, "oxygen_bond_angstrom": 1.733, "share_of_its_oxygens_on_Si": 0.11, "share_of_its_oxygens_on_Hf": 0.72}}, "Si_O_Si_bridges": 43, "oxygens_on_one_Si": 10, "O_O_bonds": 0}, "structure_from_the_learned_potentials": {"cell_angstrom": [10.5, 10.5, 30.0], "elements": "Si O O O O Si O Si O O O O O O O O Si O O O O Si Si O Si Si Si Si O O O O O O O O O Si O O O Si Si O O O Si O Si Si Si Si O O Si O O O O O O O Si Si O O Si Si O Si O O Hf O O O Hf O O Hf O Hf Hf Hf O O O Hf Hf Hf O O O O O O O O O O O Hf O Hf Hf O O O Hf Hf O Hf O Hf O O O O O Hf Hf O O O O O Hf O O O O Hf Hf O Hf O O O O O O O Hf Hf O O O O O V O Sc O Sc V V Sc O O O V O O O O Sc O O", "tags": "111110011001101000000000011101110111111111001001100110110110101100000001212111111121211212121212122122221121111111212222212221112212211122221222111111111111111111111111", "positions_angstrom": [[1.546, 8.864, 12.909], [6.034, 3.994, 11.909], [8.862, 0.857, 11.539], [2.14, 7.55, 12.146], [4.127, 0.185, 10.668], [8.188, 0.898, 7.141], [1.486, 5.811, 5.492], [2.726, 0.532, 11.362], [8.607, 6.971, 13.709], [5.612, 6.841, 7.488], [10.018, 4.666, 8.751], [8.034, 3.118, 10.313], [8.705, 8.792, 18.691], [2.063, 1.444, 8.112], [8.679, 8.966, 10.777], [3.98, 1.221, 6.163], [5.26, 0.381, 6.734], [0.76, 6.857, 7.807], [5.217, 0.581, 8.334], [10.128, 4.132, 6.245], [8.543, 2.496, 7.467], [6.962, 6.324, 8.287], [1.515, 7.2, 6.401], [6.756, 0.891, 6.329], [4.861, 9.972, 9.442], [1.593, 6.073, 11.643], [9.325, 2.19, 10.75], [10.257, 3.076, 13.444], [9.312, 0.175, 6.166], [4.025, 3.109, 13.434], [8.217, 5.372, 11.689], [2.484, 4.801, 12.098], [3.102, 7.544, 6.615], [0.314, 3.398, 16.54], [2.54, 2.113, 11.594], [2.544, 10.127, 12.692], [6.245, 9.406, 10.051], [10.251, 1.923, 16.853], [1.596, 10.484, 10.33], [10.286, 1.689, 9.513], [6.622, 5.387, 9.625], [5.636, 3.421, 13.404], [1.259, 4.335, 6.205], [4.125, 8.691, 8.749], [1.566, 5.916, 10.032], [7.865, 5.227, 7.421], [2.407, 1.551, 6.481], [0.111, 6.1, 12.215], [9.202, 5.737, 12.905], [0.943, 5.465, 8.628], [9.067, 4.085, 7.5], [7.729, 9.148, 9.479], [8.183, 9.764, 13.476], [0.387, 9.993, 8.031], [9.062, 9.844, 12.097], [9.481, 1.865, 14.123], [1.448, 0.438, 5.785], [1.365, 3.089, 13.755], [3.943, 5.872, 17.077], [7.754, 7.709, 8.72], [10.203, 3.048, 11.8], [8.077, 10.421, 8.486], [7.203, 4.454, 10.861], [2.599, 3.306, 12.72], [0.643, 8.482, 5.848], [5.111, 9.277, 6.409], [0.287, 9.986, 6.408], [4.492, 8.036, 7.293], [2.027, 2.975, 5.748], [0.948, 0.635, 9.032], [1.867, 4.512, 7.708], [8.609, 1.862, 16.735], [8.545, 9.677, 22.97], [3.199, 0.903, 18.881], [4.664, 9.67, 24.456], [5.984, 2.642, 19.826], [9.962, 1.121, 20.292], [5.866, 2.29, 16.873], [8.063, 0.887, 19.159], [2.657, 6.119, 18.816], [6.138, 9.7, 20.715], [5.073, 7.828, 20.361], [0.711, 0.916, 24.067], [2.233, 9.406, 19.255], [7.43, 0.928, 22.687], [1.337, 7.537, 19.703], [9.044, 6.157, 20.963], [5.962, 0.923, 24.08], [7.508, 6.409, 17.903], [3.302, 6.161, 22.976], [4.121, 0.195, 16.184], [1.856, 9.663, 24.494], [6.459, 2.074, 13.727], [4.665, 6.165, 24.458], [6.133, 6.086, 20.09], [1.857, 6.16, 24.495], [8.96, 3.98, 18.56], [7.11, 6.177, 24.508], [1.86, 2.662, 24.494], [0.752, 2.671, 20.603], [4.715, 4.42, 22.492], [0.713, 7.914, 24.071], [4.711, 0.918, 22.495], [0.712, 4.413, 24.07], [10.33, 5.224, 17.21], [9.521, 6.49, 18.675], [4.668, 2.672, 24.449], [1.597, 9.26, 17.339], [7.392, 2.733, 18.217], [9.91, 7.886, 20.188], [3.641, 4.332, 19.028], [4.782, 0.894, 20.344], [4.037, 8.175, 15.783], [9.917, 4.353, 20.346], [9.958, 0.928, 22.483], [3.598, 2.58, 20.859], [9.962, 7.922, 22.487], [4.715, 7.913, 22.498], [9.915, 9.677, 24.441], [5.961, 4.423, 24.082], [8.548, 6.176, 22.976], [3.742, 7.988, 18.789], [7.433, 7.925, 22.69], [7.111, 2.674, 24.502], [7.107, 9.674, 24.499], [8.679, 9.633, 20.879], [5.033, 4.405, 20.41], [3.564, 9.667, 20.821], [2.184, 0.913, 22.679], [9.916, 6.171, 24.449], [8.723, 2.748, 20.859], [8.546, 2.677, 22.971], [3.301, 9.664, 22.977], [0.588, 9.902, 20.223], [5.518, 9.059, 16.863], [6.37, 8.279, 18.716], [9.959, 4.425, 22.486], [2.188, 7.912, 22.686], [7.432, 4.43, 22.692], [2.184, 4.413, 22.681], [0.262, 1.551, 18.386], [9.918, 2.673, 24.443], [5.964, 7.92, 24.085], [3.3, 2.665, 22.972], [9.541, 4.477, 13.888], [3.624, 6.209, 20.777], [6.494, 4.624, 17.801], [5.792, 4.429, 14.682], [8.699, 5.874, 16.402], [3.007, 6.803, 15.884], [5.529, 0.191, 18.424], [2.187, 2.811, 19.194], [0.063, 9.34, 12.491], [7.765, 1.033, 14.646], [0.71, 9.524, 15.917], [4.361, 1.368, 17.287], [8.025, 8.238, 14.987], [3.033, 5.929, 14.571], [6.664, 7.421, 16.379], [3.358, 2.712, 17.01], [7.496, 9.753, 19.461], [1.068, 4.745, 19.07], [0.48, 0.736, 15.935], [1.525, 8.667, 14.572], [6.873, 9.928, 15.777], [5.004, 4.193, 16.397], [9.72, 8.832, 16.028], [1.492, 6.454, 16.965]]}, "structure_after_r2SCAN": {"cell_angstrom": [10.5, 10.5, 30.0], "elements": "Si O O O O Si O Si O O O O O O O O Si O O O O Si Si O Si Si Si Si O O O O O O O O O Si O O O Si Si O O O Si O Si Si Si Si O O Si O O O O O O O Si Si O O Si Si O Si O O Hf O O O Hf O O Hf O Hf Hf Hf O O O Hf Hf Hf O O O O O O O O O O O Hf O Hf Hf O O O Hf Hf O Hf O Hf O O O O O Hf Hf O O O O O Hf O O O O Hf Hf O Hf O O O O O O O Hf Hf O O O O O V O Sc O Sc V V Sc O O O V O O O O Sc O O", "tags": "111110011001101000000000011101110111111111001001100110110110101100000001212111111121211212121212122122221121111111212222212221112212211122221222111111111111111111111111", "positions_angstrom": [[1.628, 8.876, 12.834], [6.103, 4.058, 11.892], [8.952, 0.878, 11.526], [2.238, 7.61, 12.022], [4.142, 0.182, 10.674], [8.188, 0.898, 7.141], [1.486, 5.811, 5.492], [2.752, 0.575, 11.348], [8.689, 7.017, 13.603], [5.612, 6.841, 7.488], [10.018, 4.666, 8.751], [8.057, 3.117, 10.304], [9.109, 9.187, 18.479], [2.063, 1.444, 8.112], [8.714, 8.982, 10.749], [3.98, 1.221, 6.163], [5.26, 0.381, 6.734], [0.76, 6.857, 7.807], [5.217, 0.581, 8.334], [10.128, 4.132, 6.245], [8.543, 2.496, 7.467], [6.962, 6.324, 8.287], [1.515, 7.2, 6.401], [6.756, 0.891, 6.329], [4.861, 9.972, 9.442], [1.697, 6.106, 11.595], [9.365, 2.213, 10.712], [10.337, 3.129, 13.366], [9.312, 0.175, 6.166], [4.1, 3.157, 13.417], [8.333, 5.396, 11.592], [2.613, 4.844, 12.026], [3.102, 7.544, 6.615], [0.445, 3.506, 16.37], [2.619, 2.159, 11.556], [2.567, 10.19, 12.694], [6.25, 9.406, 10.056], [10.417, 2.009, 16.64], [1.595, 10.52, 10.35], [10.293, 1.704, 9.469], [6.632, 5.397, 9.622], [5.714, 3.465, 13.368], [1.259, 4.335, 6.205], [4.125, 8.691, 8.749], [1.599, 5.917, 10.005], [7.865, 5.227, 7.421], [2.407, 1.551, 6.481], [0.244, 6.133, 12.241], [9.289, 5.77, 12.825], [0.943, 5.465, 8.628], [9.067, 4.085, 7.5], [7.729, 9.15, 9.467], [8.257, 9.804, 13.425], [0.387, 9.993, 8.031], [9.135, 9.855, 12.049], [9.593, 1.909, 14.061], [1.448, 0.438, 5.785], [1.441, 3.176, 13.684], [4.007, 5.998, 16.809], [7.754, 7.709, 8.72], [10.27, 3.084, 11.729], [8.077, 10.421, 8.486], [7.262, 4.479, 10.828], [2.692, 3.36, 12.666], [0.643, 8.482, 5.848], [5.111, 9.277, 6.409], [0.287, 9.986, 6.408], [4.492, 8.036, 7.293], [2.027, 2.975, 5.748], [0.948, 0.635, 9.032], [1.867, 4.512, 7.708], [8.771, 1.95, 16.579], [8.881, 9.777, 22.758], [3.437, 0.998, 18.723], [5.0, 9.77, 24.244], [6.24, 2.736, 19.654], [10.201, 1.177, 20.066], [6.024, 2.35, 16.727], [8.244, 1.073, 19.009], [2.876, 6.244, 18.552], [6.457, 9.82, 20.541], [5.374, 7.966, 20.159], [1.046, 1.015, 23.854], [2.518, 9.527, 19.073], [7.766, 1.028, 22.474], [1.616, 7.661, 19.474], [9.414, 6.254, 20.73], [6.297, 1.023, 23.868], [7.648, 6.426, 17.748], [3.638, 6.261, 22.763], [4.285, 0.242, 16.04], [2.191, 9.763, 24.282], [6.54, 2.118, 13.676], [5.0, 6.264, 24.245], [6.426, 6.211, 19.87], [2.192, 6.26, 24.282], [9.107, 4.2, 18.419], [7.445, 6.276, 24.296], [2.195, 2.762, 24.281], [1.03, 2.743, 20.364], [5.05, 4.52, 22.28], [1.048, 8.014, 23.859], [5.046, 1.018, 22.282], [1.047, 4.513, 23.858], [10.471, 5.35, 17.019], [9.636, 6.793, 18.381], [5.003, 2.772, 24.237], [1.77, 9.367, 17.185], [7.59, 2.864, 18.028], [10.187, 8.022, 19.944], [3.868, 4.456, 18.79], [5.08, 1.004, 20.157], [4.228, 8.256, 15.54], [10.203, 4.411, 20.165], [10.293, 1.027, 22.271], [3.888, 2.706, 20.646], [10.297, 8.022, 22.275], [5.05, 8.013, 22.286], [10.25, 9.777, 24.229], [6.297, 4.523, 23.87], [8.883, 6.276, 22.763], [4.072, 8.132, 18.527], [7.768, 8.025, 22.478], [7.446, 2.774, 24.29], [7.443, 9.774, 24.287], [8.971, 9.741, 20.679], [5.287, 4.531, 20.151], [3.883, 9.734, 20.618], [2.519, 1.013, 22.466], [10.252, 6.271, 24.236], [9.017, 2.829, 20.668], [8.881, 2.777, 22.759], [3.636, 9.764, 22.765], [0.909, 10.021, 20.056], [5.652, 9.079, 16.748], [6.751, 8.386, 18.552], [10.295, 4.525, 22.274], [2.524, 8.012, 22.473], [7.768, 4.53, 22.479], [2.52, 4.512, 22.468], [0.418, 1.631, 18.172], [10.254, 2.773, 24.231], [6.299, 8.02, 23.872], [3.636, 2.765, 22.76], [9.583, 4.506, 13.814], [3.929, 6.331, 20.539], [6.555, 4.673, 17.724], [5.884, 4.486, 14.629], [8.787, 5.853, 16.232], [3.067, 6.998, 15.591], [5.741, 0.255, 18.267], [2.449, 2.918, 18.974], [0.119, 9.325, 12.49], [7.866, 1.074, 14.562], [0.853, 9.581, 15.779], [4.55, 1.424, 17.122], [8.123, 8.286, 14.877], [3.117, 6.104, 14.3], [6.751, 7.432, 16.253], [3.492, 2.754, 16.878], [7.764, 9.907, 19.21], [1.271, 4.884, 18.845], [0.648, 0.795, 15.742], [1.67, 8.586, 14.494], [7.028, 9.977, 15.727], [5.049, 4.281, 16.32], [9.86, 8.907, 15.901], [1.612, 6.589, 16.75]]}, "run_times": ["melt and quench of 2 cells with the learned potential PET-MAD, 64 runs (168 atoms): 1,994 to 5,073 s each on 4 vCPUs (AMD EPYC, Intel Xeon).", "r²SCAN relaxation, 128 runs (168 atoms): 128 to 999 s each on 16 vCPUs (AMD EPYC, Intel Xeon).", "HSE06 single point, 4 runs (168 atoms): 721 to 1,553 s each on 16 vCPUs (AMD EPYC, Intel Xeon)."]}